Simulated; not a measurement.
{"formula": "Sb2S1.5Se1.5", "space_group": "Pnma", "property": "random alloy", "of": {"alloy": "Sb2(S1-xSex)3", "x": 0.5}, "method": {"name": "r²SCAN+rVV10 on a special quasirandom cell of 80 atoms, at 0 K and without the entropy of mixing; the gap is HSE06's without spin–orbit coupling, self-consistent on one k-point, plus what a dense mesh adds in the end members, and with degenerate band edges averaged", "program": "The DFT code, and icet 4.0 for the arrangement", "known_error": "In our tests on 150 semiconductors to which it gave 1 to 4 eV, HSE06 missed the measured gap by 0.3 eV on average, and was up to about 1 eV too narrow in ionic ones; in 15 alloys, mostly of tetrahedral semiconductors, its bowing was 0.2 eV off on average."}, "notes": ["A point with no name holds a band edge of an end member, and in the alloy may lie on a valley's slope.", "The gap with spin–orbit coupling is HSE06's, less the 0.05 eV that the coupling takes from the end members' gaps in r²SCAN+rVV10, in proportion.", "S is spread evenly over 3 kinds of site, though real atoms may prefer one.", "The formation energy is relative to rhombohedral Sb, trigonal Se and orthorhombic S₈.", "Coordinates of k are in the reciprocal axes of the conventional cell."], "structure": {"cell": {"a": 11.765, "b": 3.913, "c": 11.458}, "sites": [["Sb", "4c", 0.0302, 0.25, 0.172], ["Sb", "4c", 0.3544, 0.25, 0.9628], [{"S": 0.5, "Se": 0.5}, "4c", 0.0517, 0.25, 0.6251], [{"S": 0.5, "Se": 0.5}, "4c", 0.2072, 0.25, 0.3075], [{"S": 0.5, "Se": 0.5}, "4c", 0.374, 0.25, 0.5576]], "relaxed_in": "r²SCAN+rVV10", "starting_structure": "one between the relaxed Sb2S3 and Sb2Se3, both begun in the structure of Sb2S3, which is a measured one from the Crystallography Open Database"}, "values": {"band_gap_eV": 1.61, "band_gap_with_spin_orbit_eV": 1.56, "gap_type": "indirect", "valence_top_at": "Γ", "conduction_bottom_at": "zone-boundary point k = (0, 0, 0.5)", "least_direct_gap_eV": 1.76, "gaps_to_the_conduction_edge_at_other_points_eV": {"zone-boundary point k = (0.5, 0, 0)": 1.83, "near k = (0.04, 0.28, 0.01)": 1.91}, "bowing_at_this_x_eV": 0.18, "end_members_gaps_in_this_structure_eV": {"Sb2S3": 1.82, "Sb2Se3": 1.47}, "mixing_energy_meV_per_atom": 5.7, "interaction_parameter_eV_per_shared_site": 0.038, "formation_energy_eV_per_atom": -0.299, "density_g_per_cm3": 5.16, "volume_Å3_per_atom": 26.38, "volume_above_vegards_law_percent": 0.6, "mean_nearest_neighbour_distances_Å": {"Sb–S": 2.58, "Sb–Se": 2.7}}, "measured": ["Measured on Sb4(SeS)3 (alloy, Pnma): band gap 1.33 eV (nanostructure, optical absorption)."], "ground_state": {"method": "r²SCAN+rVV10", "program": "dft", "energy_above_hull_meV_per_atom": 6}, "notes_on_the_results": {"notes": ["The distances are means over each shared site's 1 or 2 or 3 nearest atoms.", "The structure is the supercell's average, in Sb2S3's symmetry, and the atoms lie up to 0.16 Å from its sites. A learned potential took the relaxation's first steps, and DFT finished it.", "Another structure of this formula, one from the Materials Project in space group Pmc2_1, whose strongest bonds, judged by their lengths, form chains, lies 2 meV per atom above the crystal, which counts as a tie, and its volume is about 2% smaller."]}, "run_times": {"this_property": ["r²SCAN+rVV10 single point, 2 runs (20 atoms): 5 s (12 k-points) and 15 s (20 k-points, spin-polarised) on 4 vCPUs (AMD EPYC).", "r²SCAN+rVV10 relaxation, 2 runs (20 atoms): 28 s (90 k-points, 5 steps) and 39 s (20 k-points, 8 steps) on 4 vCPUs.", "r²SCAN+rVV10 single point with band energies, 2 runs (20 atoms, 20 k-points): 4 s (bands at 17 k-points) and 9 s (bands at 59 k-points) on 16 vCPUs (AMD EPYC).", "r²SCAN+rVV10 single point with band energies, 2 runs (20 atoms, 20 k-points, bands at 8 k-points): 7 to 8 s each on 4 vCPUs (AMD EPYC).", "r²SCAN+rVV10+SOC single point with band energies (20 atoms, 12 k-points, bands at 13 k-points): 11 s on 16 vCPUs (AMD EPYC).", "The learned potential PET-MAD, first guess at the structure, which DFT may not use (20 atoms): 13 s on 4 vCPUs (Intel Xeon).", "r²SCAN+rVV10 single point, 3 runs (20 atoms): from 22 s (32 k-points) to 55 s (20 k-points, spin-polarised) on 4 vCPUs (Intel Xeon), summing to 1.8 min.", "r²SCAN+rVV10 relaxation, 3 runs: from 27 s (20 atoms, 20 k-points, 11 steps) to 2.9 min (80 atoms, 2×2×2 k-mesh, 9 steps) on 16 vCPUs (Intel Xeon), summing to 3.9 min.", "r²SCAN+rVV10 single point with band energies, 4 runs: from 16 s (20 atoms, 20 k-points, bands at 41 k-points) to 68 s (80 atoms, 1 k-point, bands at 7 k-points) on 16 vCPUs (Intel Xeon), summing to 2.2 min.", "r²SCAN+rVV10 single point with band energies, 2 runs (20 atoms, 4 k-points, bands at 5 k-points): 18 to 25 s each on 4 vCPUs (Intel Xeon).", "The learned potential PET-MAD, relaxations of the shaken end members, with the choice of their supercell (80 atoms): 40 s on 4 vCPUs (Intel Xeon).", "HSE06 single point with band energies, 2 runs (20 atoms, 32 k-points, bands at 5 k-points): 37 to 44 s each on 32 vCPUs (Intel Xeon).", "HSE06 single point with band energies, 2 runs (20 atoms, 4 k-points, bands at 5 k-points): 66 to 75 s each on 16 vCPUs (Intel Xeon).", "icet and the learned potential PET-MAD, search for a special quasirandom structure, and its relaxation to start DFT from (80 atoms): 49 s on 4 vCPUs (Intel Xeon).", "r²SCAN+rVV10+SOC single point with band energies, 2 runs (20 atoms, 4 k-points, bands at 5 k-points): 9 s each on 16 vCPUs.", "HSE06 single point with unfolded bands (80 atoms, 1 k-point, bands at 4 k-points): 28 min on 32 vCPUs (Intel Xeon).", "Together these used 19 vCPU-hours.", "Of these, the runs added for a random alloy's supercell (methods run: r²SCAN+rVV10, a learned potential, HSE06, r²SCAN+rVV10+SOC) used 19 vCPU-hours.", "A calculation may also rest on runs that weren't added for it.", "Its runs, timed or not, include those on its pure end members."]}}